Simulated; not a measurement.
{"material": "amorphous Si₀.₆La₀.₄O₁.₈ on Si", "family": "amorphous insulators on silicon, germanium and other cubic channels", "design": {"channel": "Si", "host": "Si", "guest": "La", "share": 0.4, "nitrogen": 0}, "what": "band alignment of amorphous Si₀.₆La₀.₄O₁.₈ and Si(001), as the mean of 10 stacks", "method": "A stack is periodic, with two abrupt interfaces on Si(001), and has no native oxide, interlayer, hydrogen or fixed charge. The insulator has just enough extra anions to take the electrons of the faces' cut bonds. The insulator was melted and quenched between the faces by the learned potential PET-MAD, with every mass set to 25 u, under restraints that keep the channel whole, its back bonds free of anions, the anions apart and the film unpolarised. Then r²SCAN relaxed it for up to about eight steps at one k-point, with the channel's inner planes held, and lined up the two sides by the potentials at their atoms. The insulator's edges are medians over 6 cells of the glass alone, which PET-MAD quenched and r²SCAN relaxed. They are from PBE0 with 1/ε∞ of exact exchange, in one snapshot of PET-MAD's zero-point and 300 K vibrations. The channel's edges are HSE06's at r²SCAN's lattice, with the valence edge raised as spin–orbit coupling raises r²SCAN's. The code is our DFT code, but for the channel's lattice and spin–orbit shift and the glass's ε∞, which are VASP's. The optical permittivity is from r²SCAN in VASP.", "check_against_measurements": {"summary": "This method failed its check, against internal photoemission from one group on 12 channels and photoemission from seven groups on silicon. Between channels, a change in the insulator's conduction edge over the channel's valence edge was 0.68 eV off (root mean square), where 0.5 was allowed and predicting no change gives 0.70. A change of insulator was 0.69 eV off for electrons, against 0.64, and 0.87 for holes, against 0.92. Without silica, both were about twice as far off as predicting no change. Against internal photoemission, the conduction edges of insulators other than silica lay 0.5 eV too low on silicon, on average, and 0.5 eV too high on germanium. Barriers for holes were 0.7 eV too high on average, and Al₂O₃'s and HfO₂'s on silicon 0.9 to 2.3 eV too high. Nine of the alloy channels weren't compared, SiGe among them. The channel's gap, which the barrier for electrons subtracts, is unchecked, as are the density, the permittivity and the bonds.", "properties": {}}, "caveats": ["The potential feels no long-range field, and it sets where the ions near the interface end up, and so the interface's dipole. Melting eight pairs again in r²SCAN moved their mean barriers by up to 0.7 eV, and the standard errors leave that out.", "A stack has a gap if r²SCAN gives it over 0.3 eV at its one k-point. The others are averaged in, and the mean is unsound if they are the majority.", "By our own rule, a cell is partly crystallised if its cations' strongest Bragg peak is over half a perfect crystal's. Glassy ones have 0.15 to 0.4 of it, and some lie between.", "The hybrid's gaps of these glasses can miss those of real films by about 2 eV either way. Silica's is 9.9 eV against a measured 8.9 (Afanas'ev and Stesmans, 2000)."], "against_photoemission": "This very pair wasn't compared. In the check's Si₀.₆Hf₀.₄O₂ on Si, the insulator's conduction edge over the channel's valence edge is 0.28 eV above one group's measured value, and the barrier for holes is 1.22 eV above one group's measured value. In the check's SiO₂ on Si, the insulator's conduction edge over the channel's valence edge is 0.11 eV below the median of 3 series of measurements (whose values span 0.2 eV), and the barrier for holes is 1.13 eV above the median of 5 series of measurements (whose values span 0.5 eV). This design may miss by another amount.", "percent_of_stacks_with_a_gap": 90.0, "channel_gap_ev": 1.117, "values": {"electron_barrier_ev": 2.479, "hole_barrier_ev": 3.758, "insulator_gap_ev": 7.354, "density_g_cm3": 4.076, "optical_permittivity": 2.962}, "standard_errors_of_sampling": {"electron_barrier_ev": 0.2, "hole_barrier_ev": 0.2, "insulator_gap_ev": 0.047, "density_g_cm3": 0.04, "optical_permittivity": 0.028}, "standard_deviation_between_stacks_ev": 0.595, "with_the_glass_edges_from": {"r2scan": {"electron_barrier_ev": 1.522, "hole_barrier_ev": 2.205}, "hse06": {"electron_barrier_ev": 1.971, "hole_barrier_ev": 2.953}, "dielectric_dependent_pbe0_at_rest": {"electron_barrier_ev": 2.608, "hole_barrier_ev": 3.897}}, "partly_crystallised_but_counted_with_the_rest": {"stacks": "0 of 10", "cells_of_the_glass": "0 of 6"}, "definitions": "The barrier for holes is the channel's valence edge less the insulator's, and that for electrons is the insulator's conduction edge less the channel's. By our own rule, the glass's valence edge passes over one filled level for every 20 anions, which in oxides usually puts it 0.2 to 0.7 eV under the highest, and with nitrogen can put it further. Its conduction edge passes over up to as many empty levels that are spread over fewer than ten atoms.", "run_times": ["r²SCAN and HSE06 on the channel's crystal in our DFT code (8 atoms): 26 s on 16 vCPUs (Intel Xeon).", "melt, quench and vibrations of the glass with PET-MAD, 6 runs (112 atoms): 1,949 to 2,708 s each on 4 vCPUs (AMD EPYC).", "r²SCAN relaxation of the glass in our DFT code, 6 runs (112 atoms): 209 to 543 s each on 16 vCPUs (AMD EPYC).", "levels of the glass in our DFT code, once with HSE06 and twice with dielectric-dependent PBE0, 6 runs (112 atoms): 307 to 638 s each on 16 vCPUs (AMD EPYC).", "melt and quench of the insulator on the channel with PET-MAD, 10 runs (216 atoms): 477 to 1,360 s each on 16 vCPUs (AMD EPYC, Intel Xeon).", "r²SCAN relaxation of the stack in our DFT code, 10 runs (216 atoms): 111 to 256 s each on 16 vCPUs (AMD EPYC, Intel Xeon)."]}